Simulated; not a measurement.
{"formula": "Bi4V2O11", "space_group": "Cm", "property": "spontaneous polarisation and its reversal", "method": {"name": "r²SCAN, by the Berry phase along a path from a relaxed non-polar structure, at 0 K", "program": "The DFT code, with our own scripts for that structure, the path, the branch and the barrier", "known_error": "In our tests on 22 ferroelectric phases, the polarisation at 0 K was typically 28% from the one measured at finite temperature and usually too high, by half or more in all five with barriers under 5 meV per atom. At worst it was 6.6 times the measured one in SrBi₂Ta₂O₉ and 3.5 times in Sn₂P₂S₆, or 1.9 and 2.3 times other published values, which we took up only after seeing those misses. No measurement tests the barrier or the field."}, "notes": ["The polarisation is the change from the reference, a non-polar structure halfway to the reversed crystal, on the one branch that the Berry phase follows over 7 points of a path from there to the crystal, which are interpolated and not relaxed. It is the charge that this route carries, and one that moves other atoms, or turns whole molecules, can give another size or the opposite sign.", "The components add as vectors along the cell's oblique axes, and so aren't projections.", "The reference was relaxed with its symmetry held, and is given with its own axes, origin and order of sites.", "The reference is the top of the path. Another route could be easier.", "The ideal field comes from the path's steepest slope of the energy against the polarisation, with the whole crystal turning over at once. Real crystals switch at far lower fields, by moving the walls between domains, if they don't break down first.", "References were sought only in the crystal's primitive cell. An antipolar order that needs a larger cell wasn't tried, and could lie far lower, even below the crystal.", "Where a cation has a lone pair, as Pb, Bi and Sn can, r²SCAN can greatly overstate the polar distortion, as it did in PbTiO₃ and Sn₂P₂S₆.", "Spin–orbit coupling, which the path leaves out, may narrow the gap along it, and if it closes the gap the polarisation doesn't hold.", "The remaining notes are on the crystal's structure and ground state.", "With spin–orbit coupling a gap in r²SCAN is usually too narrow, so it needn't be nearer the real one than the gap without."], "caution": "Some of these results are doubtful; see the notes after them.", "values": {"spontaneous_polarisation_μC_per_cm2": 69.2, "switching_barrier_upper_bound_meV_per_atom": 52.8, "polar_well_depth_upper_bound_meV_per_atom": 52.8, "ideal_switching_field_upper_bound_MV_per_cm": 13.4, "its_components_along_the_axes_μC_per_cm2": {"a": -48.4, "c": 47.7}, "quanta_between_branches_μC_per_cm2": {"a": 37.6, "c": 37.3}, "shifts_along_the_polarisation_Å": {"Bi1": 0.4, "Bi2": 0.27, "V1": 0.29, "V2": 0.27, "O1": -0.12, "O2": -0.41, "O3": -0.15, "O4": -0.02, "O5": 0.22, "O6": 0.06, "O7": 0.08}, "reference_band_gap_eV": 0.81, "reference_energy_above_the_crystal_meV_per_atom": 52.8, "reference_structure": {"space_group": "C2/m", "cell": {"a": 5.428, "b": 15.516, "c": 5.424, "beta": 92.55}, "sites": [["Bi", "8j", 0.2251, 0.3327, 0.7439], ["V", "4i", 0.2294, 0, 0.7682], ["O", "2a", 0, 0, 0], ["O", "2b", 0, 0.5, 0], ["O", "2c", 0, 0, 0.5], ["O", "4g", 0, 0.2553, 0], ["O", "4h", 0, 0.2465, 0.5], ["O", "8j", 0.1779, 0.3978, 0.3212]]}}, "structure": {"cell": {"a": 5.679, "b": 15.155, "c": 5.63, "beta": 92.2}, "sites": [["Bi", "4b", 0, 0.1612, 0], ["Bi", "4b", 0.0707, 0.3237, 0.4774], ["V", "2a", 0.0725, 0, 0.5127], ["V", "2a", 0.5022, 0, 0.9422], ["O", "2a", 0.2795, 0, 0.1187], ["O", "2a", 0.3732, 0, 0.6434], ["O", "2a", 0.9185, 0, 0.7547], ["O", "4b", 0.132, 0.3988, 0.9979], ["O", "4b", 0.3007, 0.2471, 0.2247], ["O", "4b", 0.3203, 0.2502, 0.7071], ["O", "4b", 0.4915, 0.4024, 0.3818]], "relaxed_in": "r²SCAN", "starting_structure": "a calculated one from the Materials Project"}, "ground_state": {"method": "r²SCAN", "program": "dft", "energy_above_hull_meV_per_atom": 17, "magnetic_order": "none"}, "notes_on_the_results": {"notes": ["The shifts of the crystal's sites run from the reference to the crystal, and are measured from the mean of the O atoms. The largest shift in any direction is 0.63 Å, of O.", "The path has a gap at every point that was calculated.", "The search went on to far references, which take a large shear, or a shift of over 1.2 Å for some atom or 0.56 Å as a root mean square. Their paths' values are printed only for comparison, since a real crystal may well not switch by so long a route.", "A far one, in space group C2/m, lies 370 meV per atom above the crystal. It gives no firm polarisation, since on the way to it the gap closes, or falls under 0.15 eV, in r²SCAN (whose gaps are usually too narrow). Followed across the little gap that is left, its path gives a polarisation of 42.3 μC/cm² along [−1 0 0.99] and a barrier of 370 meV per atom, which are too unsure to be given as values.", "The remaining notes are on the crystal's structure and ground state.", "The crystal's relaxation began in space group P1 with 17 atoms in the primitive cell, and ended within 0.03 Å of the higher symmetry of space group Cm.", "Started from a learned potential's guess instead, DFT relaxes the crystal into another form, with space group P-1 and 14.68 Å³ per atom, which is 6 meV per atom lower.", "Such an estimate is often off by about 10 meV per atom. The estimate rests on a structure that a learned potential relaxed, and DFT didn't.", "Another structure of this formula, one from the Materials Project in space group P2_1/c, lies 11 meV per atom below the crystal.", "Without spin–orbit coupling, a wide gap in r²SCAN of an oxide of Bi is typically within about 10% of the measured edge of absorption."]}, "run_times": {"this_property": ["r²SCAN relaxation, 7 runs (17 atoms): from 7 s (108 k-points, 2 steps) to 29 s (48 k-points, 21 steps) on 16 vCPUs, summing to 98 s.", "r²SCAN single point, 2 runs (17 atoms, 192 k-points): 11 to 14 s each on 16 vCPUs (Intel Xeon).", "r²SCAN single point with band energies, 4 runs (17 atoms, 108 k-points): from 5 s (bands at 29 k-points) to 23 s (bands at 213 k-points) on 16 vCPUs, summing to 52 s.", "r²SCAN single point with Berry-phase polarisation, 16 runs (17 atoms, 6×6×6 k-mesh): 9 to 26 s each on 16 vCPUs, summing to 4.4 min.", "The learned potential PET-OMat, screening of polarisation-switching paths (17 atoms, 2 paths): 21 s on 4 vCPUs (Intel Xeon).", "Together these used 2.0 vCPU-hours."]}}